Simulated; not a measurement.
{"formula": "Ca2Nb2O7", "space_group": "C2/m", "property": "refractive index and optical absorption", "method": {"name": "r²SCAN by independent particles, moved to HSE06's gap, without excitons, local fields, phonons or spin–orbit coupling", "program": "dft", "known_error": "In our tests on 54 crystals with direct gaps over 1.2 eV, it missed the refractive index measured below the gap by 3% on average, while Abbe numbers were about a quarter too high, and absorption near the edge was often only half the measured."}, "notes": ["The onsets share the error of HSE06's gap. In our tests on 35 oxides of early transition metals to which it gave over 4 eV, HSE06's gap was always wider than the measured one, mostly an edge of absorption, by 1.0 eV on average.", "Coordinates of k are in the reciprocal axes of the conventional cell.", "The remaining notes are on the crystal's structure and ground state.", "In a wide-gap oxide of Ti, V, Nb, Ta, Mo or W, the gap in r²SCAN is typically 0 to 15% below the measured edge of absorption, by our tests."], "values": {"refractive_index_at_long_wavelengths": 1.85, "electronic_permittivity": 3.42, "refractive_index_at_589_nm": 1.88, "refractive_index_at_589_nm_by_polarisation": {"at 3° from a": 1.86, "nearly perpendicular to the ab plane": 1.88, "along b": 1.91}, "birefringence_at_long_wavelengths": 0.046, "birefringence_at_589_nm": 0.046, "abbe_number": 36, "onset_of_direct_absorption_at_1_per_μm_eV": 5.83, "onset_above_band_gap_eV": 0.12, "onset_of_direct_absorption_at_10_per_μm_eV": 5.89, "direct_absorption_at_589_nm_per_μm": 0, "efficiency_of_an_ideal_solar_cell_0.5_μm_thick_by_direct_absorption_percent": 0.0}, "measured": ["Measured on Ca2Nb2O7 (phase not stated): refractive index 1.97 (single crystal, least principal value).", "Measured on Ca2Nb2O7 (P21): refractive index 1.97 (single crystal, least principal value).", "Measured on Ca2Nb2O7 (phase not stated): refractive index 2.17 (single crystal, greatest principal value).", "Measured on Ca2Nb2O7 (P21): refractive index 2.17 (single crystal, greatest principal value).", "Measured on Ca2Nb2O7 (phase not stated): refractive index 2.16 (single crystal, middle principal value)."], "structure": {"cell": {"a": 6.793, "b": 9.64, "c": 5.471, "beta": 101.02}, "sites": [["Ca", "4g", 0, 0.312, 0], ["Nb", "4i", 0.2532, 0, 0.3938], ["O", "2c", 0, 0, 0.5], ["O", "4i", 0.4321, 0, 0.7093], ["O", "8j", 0.2298, 0.1592, 0.2078]], "relaxed_in": "r²SCAN", "starting_structure": "a calculated one from the Alexandria database"}, "ground_state": {"method": "r²SCAN", "program": "dft", "energy_above_hull_meV_per_atom": 30, "magnetic_order": "none"}, "notes_on_the_results": {"notes": ["Every transition is moved up by 1.13 eV, which makes the least direct gap 5.80 eV, as in HSE06. The band gap in HSE06 is 5.71 eV, and without phonons nothing is absorbed between the two.", "The transition across r²SCAN's least direct gap, at a point near k = (0.47, 0, 0.19), is weak: its Kane energy 2|p|²/m is 0.06 eV, as a mean over polarisations. The first transition at that point whose mean Kane energy is 1 eV or more lies 1.34 eV higher. But absorption is strong just above that gap, so the transition across the least direct gap doesn't describe the edge.", "The polarisations' onsets lie close together: their spread, from where one reaches 1 per μm to where all do, is 0.04 eV.", "Up to 13 eV, the mean ε₂, smoothed, has peaks of 4.6 at 6.2 eV, 3.7 at 7.3 eV, 5.6 at 9.0 eV and 5.0 at 10.0 eV.", "The remaining notes are on the crystal's structure and ground state.", "The crystal lies 30 meV per atom above another structure of this formula, in space group Pna2_1."]}, "run_times": {"this_property": ["HSE06 single point with band energies (11 atoms, 30 k-points, bands at 8 k-points): 9 s on 16 vCPUs (Intel Xeon).", "r²SCAN single point with independent-particle optics, 2 runs (11 atoms, 96 k-points): 14 s (1 k-point for the optics, 43 empty bands) and 2.7 min (57 empty bands) on 4 vCPUs (AMD EPYC).", "Together these used 14 vCPU-minutes."]}}